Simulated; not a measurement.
{"formula": "Sc3TiPt4", "space_group": "I4/mmm", "property": "electric field gradients and quadrupole couplings", "method": {"name": "r²SCAN", "program": "dft", "known_error": "These runs use's own PAW data, which differ from the ground state's."}, "notes": ["The gradients are for atoms at rest. Vzz is the tensor's principal value of largest size. A coupling is the size of eQVzz/h, for the isotope's tabulated quadrupole moment Q (Stone, IAEA, INDC(NDS)-0833, 2021). A site's number counts its element's sites in the structure's order.", "Spin–orbit coupling is left out, which can move the gradients at and beside Pt. In our tests it moved some heavy elements' by next to nothing, and Bi's in Bi₂Se₃ by over half.", "We haven't compared a gradient at Pt with measurement, so the known error doesn't cover it."], "caution": "Some of these results are doubtful; see the notes after them.", "values": {"sites": {"Sc1": {"Vzz_1e21_V_per_m2": 1.12, "asymmetry": 0.0, "isotope": "45Sc", "quadrupole_coupling_size_MHz": 5.93, "highest_NQR_line_MHz": 1.27}, "Sc2": {"Vzz_1e21_V_per_m2": -0.39, "asymmetry": 0.0, "isotope": "45Sc", "quadrupole_coupling_size_MHz": 2.09, "highest_NQR_line_MHz": 0.448}, "Ti": {"Vzz_1e21_V_per_m2": -0.26, "asymmetry": 0.0, "isotope": "49Ti", "quadrupole_coupling_size_MHz": 1.53, "highest_NQR_line_MHz": 0.327}, "Pt": {"Vzz_1e21_V_per_m2": 6.56, "asymmetry": 0.51, "Vzz_axis": "at right angles to c"}}}, "structure": {"cell": {"a": 4.614, "c": 12.973}, "sites": [["Sc", "2a", 0, 0, 0], ["Sc", "4e", 0, 0, 0.2514], ["Ti", "2b", 0, 0, 0.5], ["Pt", "8g", 0, 0.5, 0.1186]], "relaxed_in": "r²SCAN", "starting_structure": "a calculated one from the Alexandria database"}, "ground_state": {"method": "r²SCAN", "program": "dft", "energy_above_hull_meV_per_atom": 79, "magnetic_order": "none"}, "notes_on_the_results": {"notes": ["By Löwdin's projections in the DFT code, Pt's d orbitals hold 9.03 electrons, and dxy + dx²−y² − (dxz + dyz)/2 − dz² is −0.02, with z along the axis of Vzz. These counts move charge from anions to cations, so they compare only between sites with like neighbours, and to about 0.03 electron. A positive imbalance makes Vzz more positive, but uneven p orbitals, which aren't counted, often outweigh it.", "The gradient at Pt is what is left of large parts that cancel.", "At Sc1, Sc2 and Ti, a coarser mesh of k-points may change the gradient by up to a quarter, or by 0.04 × 10²¹ V/m² where it is small."]}, "run_times": {"this_property": ["r²SCAN single point with electric field gradients (8 atoms, 3,087 k-points): 1.9 min on 4 vCPUs (Intel Xeon).", "r²SCAN single point with electric field gradients on a coarser k-mesh as a check (8 atoms, 1,600 k-points): 59 s on 4 vCPUs (Intel Xeon).", "r²SCAN single point (8 atoms, 800 k-points): 21 s on 4 vCPUs (AMD EPYC).", "Together these used 13 vCPU-minutes."]}}